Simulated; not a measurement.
{"formula": "Sr2Ni3Si2", "space_group": "Pmma", "property": "Bader charges", "method": {"name": "r²SCAN, with Bader's analysis of the density", "program": "our DFT code", "known_error": "In our tests on over 100 crystals, our DFT code's and VASP's mean charges of an element differed by 0.01 e in the median, and by about 0.3 e at most, in perchlorates, where our DFT code's match a calculation with all the electrons."}, "notes": ["Sites are numbered by element in the order of the structure's list, and are given only where an element's atoms differ by 0.05 e or more.", "A Bader charge is not an oxidation state: in a salt it's usually smaller, and in an alloy it also counts how the atoms share the space.", "Our own script averages the atoms' charges, and gives any maximum of the density on a bond between two like atoms of a non-metal or metalloid to those atoms.", "Electrons between the atoms, as in an electride, count as an atom's unless the density has a maximum there."], "structure": {"cell": {"a": 9.315, "b": 3.935, "c": 7.251}, "sites": [["Sr", "2a", 0, 0, 0], ["Sr", "2f", 0.25, 0.5, 0.3165], ["Ni", "2e", 0.25, 0, 0.6682], ["Ni", "4j", 0.0727, 0.5, 0.6414], ["Si", "2c", 0, 0, 0.5], ["Si", "2f", 0.25, 0.5, 0.853]], "relaxed_in": "r²SCAN", "starting_structure": "a calculated one, made by putting other elements into a structure from the Materials Project or the Crystallography Open Database and relaxing it with the learned potential PET-OMat"}, "values": {"mean_charges_e": {"Sr": 1.29, "Ni": -0.52, "Si": -0.5}, "charges_of_unlike_sites_e": {"Sr1": 1.32, "Sr2": 1.25, "Ni1": -0.31, "Ni2": -0.63, "Si1": -0.28, "Si2": -0.72}, "mean_basin_volumes_Å3": {"Sr": 20.1, "Ni": 15.8, "Si": 22.8}}, "ground_state": {"method": "r²SCAN", "program": "our DFT code", "energy_above_hull_meV_per_atom": 63, "magnetic_order": "none"}, "run_times": {"this_property": ["Our DFT code, r²SCAN single point with Bader charges (14 atoms, 360 k-points): 22 s on 16 vCPUs (AMD EPYC)."]}}